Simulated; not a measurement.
{"formula": "CuNi2Te3", "space_group": "P2_1/m", "property": "one free layer's structure and bands, and the energy to peel it off the crystal", "method": {"name": "r²SCAN+rVV10", "program": "dft", "known_error": "In our tests its exfoliation energies lay within the wide scatter of measurements for three crystals and 35% under the one measurement for a fourth, and of gapless layers only graphene has been compared, whose work function it put 0.3 eV too low."}, "notes": ["The layer's values leave out spin–orbit coupling.", "The shortest contact between the crystal's layers is Te–Te.", "The layer was relaxed with about 14 Å of vacuum between its images, keeping its symmetry, and wasn't tested for distortions or unstable vibrations. Its cell is converged to about 0.3% by its stress, with any steps made between relaxations in fixed cells.", "The space group and the ground state are the bulk crystal's, as are the sizes of the errors in the later notes, though their warnings about the method hold for the layer too."], "structure": {"free_layer": {"layer_group_in_its_standard_setting": "p2_1/m11", "cell": {"a": 3.546, "b": 10.326, "gamma": 90.0}, "columns": ["element", "x", "y", "height_Å"], "atoms": [["Cu", 0.75, 0.0942, -0.097], ["Cu", 0.25, 0.9058, 0.097], ["Ni", 0.75, 0.4619, -0.772], ["Ni", 0.75, 0.7082, -0.12], ["Ni", 0.25, 0.2918, 0.12], ["Ni", 0.25, 0.5381, 0.772], ["Te", 0.75, 0.2591, -1.946], ["Te", 0.75, 0.9016, -1.78], ["Te", 0.25, 0.5992, -1.734], ["Te", 0.75, 0.4008, 1.734], ["Te", 0.25, 0.0984, 1.78], ["Te", 0.25, 0.7409, 1.946]], "relaxed_in": "r²SCAN+rVV10"}, "bulk_crystal": {"cell": {"a": 7.494, "b": 3.603, "c": 9.835, "beta": 107.2}, "sites": [["Cu", "2e", 0.1037, 0.25, 0.0872], ["Ni", "2e", 0.5433, 0.25, 0.4278], ["Ni", "2e", 0.7145, 0.25, 0.7036], ["Te", "2e", 0.0743, 0.25, 0.818], ["Te", "2e", 0.2269, 0.25, 0.4782], ["Te", "2e", 0.4556, 0.25, 0.1716]], "relaxed_in": "r²SCAN+rVV10", "starting_structure": "a calculated one from the Open Quantum Materials Database"}}, "values": {"exfoliation_energy_meV_per_Å2": 24.7, "exfoliation_energy_meV_per_atom": 78, "layer_band_gap_eV": 0.0, "layer_states_at_fermi_level_per_eV_per_atom": 0.24, "layer_work_function_eV": 4.68, "layer_magnetic_order": "none", "layer_thickness_between_outermost_nuclei_Å": 3.89, "layer_strain_when_freed_percent": {"least": -1.6, "greatest": -1.2}, "layer_spacing_in_the_crystal_Å": 6.73, "shortest_contact_between_layers_Å": 3.84}, "ground_state": {"method": "r²SCAN+rVV10", "program": "dft", "energy_above_hull_meV_per_atom": 75, "magnetic_order": "none"}, "run_times": {"this_property": ["r²SCAN+rVV10 single point, 15 runs (12 atoms): from 10 s (90 k-points, cell with vacuum) to 94 s (90 k-points, spin-polarised, cell with vacuum) on 16 vCPUs, summing to 13 min.", "r²SCAN+rVV10 relaxation in a fixed cell, 4 runs (12 atoms, 90 k-points, cell with vacuum): from 13 s (4 steps) to 52 s (5 steps) on 16 vCPUs, summing to 2.1 min.", "r²SCAN+rVV10 single point with band energies (12 atoms, 96 k-points, bands at 132 k-points, cell with vacuum): 70 s on 16 vCPUs (Intel Xeon).", "Together these used 4.4 vCPU-hours."]}}